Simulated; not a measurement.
{"formula": "Mo2FeB2", "space_group": "P4/mbm", "property": "Raman spectrum", "method": {"name": "harmonic modes at Γ, from force constants by displacements in r²SCAN", "program": "The DFT code, with our own scripts for the modes and their symmetries", "known_error": "In our tests on 8 metals, half of 23 measured Raman lines were met within 2.1%, but three were 13 to 15% off."}, "notes": ["Only a few kinds of bond are examined in naming a mode's motion, so it may also stretch others.", "The lines' areas aren't calculated.", "Scattering by magnons is left out.", "The k-points can move a metal's low modes far: in our tests a denser mesh raised one by half in one metal, and made a large imaginary one real in another.", "The remaining notes are on the crystal's structure and ground state.", "r²SCAN can give a metal moments that are too large, or that the real one lacks, and can choose the wrong order."], "caution": "Some of these results are doubtful; see the notes after them.", "values": {"lines_allowed_by_symmetry": 8, "strongest_line_cm-1": null, "strongest_line_percent_of_area": null, "strongest_line_efficiency_1e-9_per_cm_per_sr": null, "total_efficiency_1e-9_per_cm_per_sr": null, "lines": [{"frequency_cm-1": 190, "symmetry": "B1g", "kinetic_energy_and_motion": "Mo 98%"}, {"frequency_cm-1": 212, "symmetry": "Eg", "kinetic_energy_and_motion": "Mo 99%"}, {"frequency_cm-1": 227, "symmetry": "A1g", "kinetic_energy_and_motion": "Mo 98%"}, {"frequency_cm-1": 278, "symmetry": "B2g", "kinetic_energy_and_motion": "Mo 100%"}, {"frequency_cm-1": 500, "symmetry": "B1g", "kinetic_energy_and_motion": "B 98%; turns B₂ groups"}, {"frequency_cm-1": 562, "symmetry": "Eg", "kinetic_energy_and_motion": "B 99%; turns B₂ groups"}, {"frequency_cm-1": 659, "symmetry": "A1g", "kinetic_energy_and_motion": "B 98%; stretches B–B"}, {"frequency_cm-1": 743, "symmetry": "B2g", "kinetic_energy_and_motion": "B 100%; stretches B–B"}], "optical_modes_by_where_symmetry_allows_them": {"Raman": "2A1g + 2B1g + 2B2g + 2Eg", "infrared": "2A2u + 5Eu", "neither Raman nor infrared": "A1u + 2A2g + 2B1u"}}, "structure": {"cell": {"a": 5.797, "c": 3.13}, "sites": [["Mo", "4g", 0.1775, 0.6775, 0], ["Fe", "2b", 0, 0, 0.5], ["B", "4h", 0.3889, 0.8889, 0.5]], "relaxed_in": "r²SCAN", "starting_structure": "a calculated one from the Materials Project"}, "ground_state": {"method": "r²SCAN", "program": "dft", "energy_above_hull_meV_per_atom": 0, "magnetic_order": "antiferromagnetic"}, "notes_on_the_results": {"notes": ["In r²SCAN the crystal has no gap, so any laser would be in resonance.", "A separate calculation of its harmonic spectrum, by frozen waves, found no imaginary mode at its own wavevectors.", "The remaining notes are on the crystal's structure and ground state.", "Learned potentials relaxed some other structures of this formula and put them higher, and DFT didn't calculate them, so one may still be lower."]}, "run_times": {"this_property": ["r²SCAN finite-difference Γ-point phonons with their ground state (20 atoms, 400 k-points, spin-polarised): 13 min on 16 vCPUs (AMD EPYC)."]}}